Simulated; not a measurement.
{"formula": "Y2Au3Zn", "space_group": "Fmmm", "property": "electric field gradients and quadrupole couplings", "method": {"name": "r²SCAN", "program": "dft", "known_error": "These runs use's own PAW data, which differ from the ground state's."}, "notes": ["The gradients are for atoms at rest. Vzz is the tensor's principal value of largest size. A coupling is the size of eQVzz/h, for the isotope's tabulated quadrupole moment Q (Stone, IAEA, INDC(NDS)-0833, 2021). A site's number counts its element's sites in the structure's order.", "Spin–orbit coupling is left out, which can move the gradients at and beside Au. In our tests it moved some heavy elements' by next to nothing, and Bi's in Bi₂Se₃ by over half."], "caution": "Some of these results are doubtful; see the notes after them.", "values": {"sites": {"Y1": {"Vzz_1e21_V_per_m2": 1.55, "asymmetry": 0.83}, "Y2": {"Vzz_1e21_V_per_m2": 1.16, "asymmetry": 0.07}, "Au1": {"Vzz_1e21_V_per_m2": 39.3, "asymmetry": 0.0, "Vzz_axis": "along a", "isotope": "197Au", "quadrupole_coupling_size_MHz": 519, "highest_NQR_line_MHz": 260}, "Au2": {"Vzz_1e21_V_per_m2": 40.5, "asymmetry": 0.01, "Vzz_axis": "along a", "isotope": "197Au", "quadrupole_coupling_size_MHz": 536, "highest_NQR_line_MHz": 268}, "Zn": {"Vzz_1e21_V_per_m2": 11.6, "asymmetry": 0.03, "isotope": "67Zn", "quadrupole_coupling_size_MHz": 34.1, "highest_NQR_line_MHz": 10.2}}}, "structure": {"cell": {"a": 6.915, "b": 9.191, "c": 15.906}, "sites": [["Y", "8f", 0.25, 0.25, 0.25], ["Y", "8g", 0.2468, 0, 0], ["Au", "8i", 0, 0, 0.1723], ["Au", "16m", 0, 0.2394, 0.4136], ["Zn", "8i", 0, 0, 0.3329]], "relaxed_in": "r²SCAN", "starting_structure": "a calculated one from the Alexandria database"}, "ground_state": {"method": "r²SCAN", "program": "dft", "energy_above_hull_meV_per_atom": 36, "magnetic_order": "none"}, "notes_on_the_results": {"notes": ["By Löwdin's projections in the DFT code, Au1's d orbitals hold 9.65 electrons, and dxy + dx²−y² − (dxz + dyz)/2 − dz² is −0.03, with z along the axis of Vzz; Au2's d orbitals hold 9.65 electrons, and dxy + dx²−y² − (dxz + dyz)/2 − dz² is −0.04, with z along the axis of Vzz. These counts move charge from anions to cations, so they compare only between sites with like neighbours, and to about 0.03 electron. A positive imbalance makes Vzz more positive, but uneven p orbitals, which aren't counted, often outweigh it.", "The gradient at Au1 and Au2 is less sure than the known error says. Those of linear gold(I) were 11 to 38% too small, and those of square-planar gold(III) up to 1.9 mm/s off, most of all where the measured one is near zero.", "At Y1, Y2 and Zn, a coarser mesh of k-points may change the gradient by up to a quarter, or by 0.04 × 10²¹ V/m² where it is small.", "Where the asymmetry is near 1, Vzz's sign and axis say little."]}, "run_times": {"this_property": ["r²SCAN single point with electric field gradients (12 atoms, 768 k-points): 1.7 min on 4 vCPUs (Intel Xeon).", "r²SCAN single point with electric field gradients on a coarser k-mesh as a check (12 atoms, 384 k-points): 71 s on 4 vCPUs (Intel Xeon).", "r²SCAN single point (12 atoms, 384 k-points): 18 s on 16 vCPUs (Intel Xeon).", "Together these used 16 vCPU-minutes."]}}